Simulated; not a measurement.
{"formula": "SnGe3Se4", "space_group": "Pm", "property": "piezoelectric response", "method": {"name": "r²SCAN+rVV10, from the Berry phases and stresses of strained cells, the Born charges and the vibrations at Γ, at 0 K, with the response to a field in r²SCAN", "program": "dft", "known_error": "In our tests of r²SCAN on three crystals like wurtzite, d₃₃ was 2 to 20% from the measured one, and a soft crystal's coefficients, or those whose electrons' and atoms' parts largely cancel, can be much further off."}, "notes": ["The coefficients are the independent ones of one domain, in Voigt's notation, with x along a and y in the plane of a and b. e is for a held strain, and d for a free crystal. Both change sign in the inverted crystal.", "The values leave out spin–orbit coupling."], "caution": "The crystal's structure or ground state is in some doubt; see the notes after the results.", "structure": {"cell": {"a": 4.566, "b": 3.876, "c": 11.079, "beta": 90.21}, "sites": [["Sn", "1a", 0, 0, 0], ["Ge", "1a", 0.2715, 0, 0.5082], ["Ge", "1b", 0.5188, 0.5, 0.265], ["Ge", "1b", 0.7759, 0.5, 0.757], ["Se", "1a", 0.4085, 0, 0.7345], ["Se", "1a", 0.8878, 0, 0.2455], ["Se", "1b", 0.4122, 0.5, 0.0387], ["Se", "1b", 0.9045, 0.5, 0.5341]], "relaxed_in": "r²SCAN+rVV10", "starting_structure": "a calculated one from the Open Quantum Materials Database"}, "values": {"largest_longitudinal_e_C_per_m2": 0.39, "largest_longitudinal_d_pC_per_N": 13.7, "largest_shear_d_pC_per_N": 16.2, "size_of_hydrostatic_d_pC_per_N": 11.8, "largest_longitudinal_g_mV_m_per_N": 71.7, "largest_thickness_coupling_k2_percent": 2.0, "largest_shear_thickness_coupling_k2_percent": 1.6, "largest_clamped_film_e31f_C_per_m2": 0.23, "largest_harvesting_figure_GPa": 0.28, "e_C_per_m2": {"e11": 0.34, "e12": 0.14, "e13": 0.0, "e15": 0.06, "e24": 0.03, "e26": 0.25, "e31": 0.15, "e32": 0.15, "e33": 0.38, "e35": 0.0}, "d_pC_per_N": {"d11": 13.3, "d12": -3.4, "d13": -2.4, "d15": 3.9, "d24": 1.3, "d26": 6.6, "d31": 1.8, "d32": 0.1, "d33": 7.2, "d35": -0.3}, "elastic_constants_GPa": {"C11": 36.6, "C12": 33.9, "C13": 11.8, "C22": 86.2, "C23": 11.5, "C33": 50.3, "C44": 17.3, "C55": 19.0, "C66": 37.5, "C15": -0.7, "C25": 0.5, "C35": 1.5, "C46": 1.8}}, "ground_state": {"method": "r²SCAN+rVV10", "program": "dft", "energy_above_hull_meV_per_atom": 30, "magnetic_order": "none"}, "notes_on_the_results": {"notes": ["The longitudinal e is largest in size along (x, y, z) = (0.83, 0.48, 0.28), at +0.39 C/m². Of that, −0.01 comes from the electrons with the atoms held, and +0.40 from the atoms' shifts, to which the vibration at 166 cm⁻¹ (75% Se and 22% Sn, by kinetic energy) gives +0.29.", "A plate's most nearly longitudinal thickness vibration has a coupling k² of up to 2.0%, with the plate's normal along (x, y, z) = (0.99, 0.00, 0.17). Along it, the static permittivity with the cell held is 21.2, and the stiffness against stretching is 37 GPa. A shear thickness vibration's k² is up to 1.6%, with the normal along (x, y, z) = (−0.84, 0.00, 0.54). Its motion is along (x, y, z) = (0.64, 0.00, 0.77), with an e of 0.21 C/m² in size and a stiffness at zero field of 15.1 GPa. The static permittivity along that normal is 19.8.", "In a film that its substrate holds in the plane, the transverse coefficient e₃₁,f, which is the charge on its faces for a stretch in the plane, is up to 0.23 C/m² in size, with the film's normal along (x, y, z) = (0.57, 0.00, 0.82). With that normal, e₃₁,f is +0.23 C/m² for a stretch along (x, y, z) = (0.82, 0.00, −0.57), against +0.04 for one across that. Of the +0.23, +0.08 comes from the electrons with the atoms held, and +0.15 from the atoms' shifts, to which the vibration at 153 cm⁻¹ (61% Se and 34% Sn, by kinetic energy) gives +0.35. The harvesting figure e₃₁,f²/ε is up to 0.28 GPa, with the normal along (x, y, z) = (0.57, 0.00, 0.82), where the film's relative permittivity is 22.4.", "In size, the largest longitudinal d is 13.7 pC/N, along (x, y, z) = (0.99, 0.00, 0.13). The largest voltage coefficient g of a plate with electrodes on its faces, which is d over the free crystal's permittivity, both along its normal, is 71.7 mV m/N, along (x, y, z) = (1.00, 0.00, 0.09). The largest shear coefficient of any cut is 16.2 pC/N in size, with the field along (x, y, z) = (−0.82, 0.00, 0.57), and the shear in a plane that contains the field. The hydrostatic coefficient, which is the polarisation that an equal pressure on all sides gives, is 11.8 pC/N in size.", "The remaining notes are on the crystal's structure and ground state.", "At its size, the gap in r²SCAN+rVV10 is typically 20 to 40% too narrow, by our tests, and can be under half the real one."]}, "run_times": {"this_property": ["r²SCAN+rVV10 finite-difference Γ-point phonons with their ground state (8 atoms, 120 k-points): 96 s on 16 vCPUs (AMD EPYC).", "r²SCAN DFPT permittivity and Born charges with their ground state (8 atoms, 120 k-points, 360-point k-mesh for the density and further k-points of its own for the field's response): 2.2 min on 16 vCPUs (AMD EPYC).", "r²SCAN+rVV10 single point with Berry-phase polarisation, 5 runs (8 atoms, 216 k-points): 17 to 83 s each on 4 vCPUs, summing to 5.0 min.", "r²SCAN+rVV10 single point with Berry-phase polarisation, 4 runs (8 atoms, 216 k-points): 9 to 22 s each on 16 vCPUs, summing to 59 s.", "Together these used 96 vCPU-minutes."]}}